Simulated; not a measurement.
{"formula": "FeNbO4", "space_group": "C2/m", "property": "magnetocrystalline anisotropy and orbital moments", "method": {"name": "r²SCAN with spin–orbit coupling, in the projected form, by second variation", "program": "dft", "known_error": "On insulators with first-row d³ or high-spin d⁵ ions in our tests, it missed the measured anisotropy by up to 0.35 meV per magnetic atom. On eight of those in the DFT code, second variation missed by up to 0.13 meV, which was half of that crystal's measured value, and gave the wrong sign for one with a tiny anisotropy. r²SCAN has no unique form for spins that can tilt. On 60 random magnets with small cells, in the DFT code but with older PAW data and coarser k-meshes, the spin–orbit part in its multicollinear form, which we trust less, differed from the projected form's by a median of 21%, and had the other sign for 6. In the projected form, second variation came within 10% of self-consistent runs for 56 of the 58 of those that had both."}, "notes": ["In the calculated order, spins are opposed in half of the Fe–Fe pairs at 3.13 Å and in all at 3.84 Å. The real crystal's pattern can be another.", "The anisotropy is for 0 K, and includes the dipolar energy. We haven't tested the orbital moments against measurements.", "An element's sites are numbered as they come in the structure.", "The remaining notes are on the crystal's structure and ground state.", "In our tests on oxides, the gap in r²SCAN with a U missed measured ones by 0.5 eV on average, and was about as often too wide as too narrow.", "r²SCAN+U can choose the wrong magnetic order, or give one to a crystal that really has none."], "values": {"anisotropy_constant_MJ_per_m3": 0.14, "anisotropy_energy_meV_per_magnetic_atom": 0.067, "easy_axis": "[−0.31 0.16 1]", "hard_axis": "[−0.03 1 −0.09]", "direction_is_clear_of_the_known_error": false, "orbital_moments_μB": {"spins along [−0.31 0.16 1]": {"Fe": 0.015}, "spins along [0.72 0.38 1]": {"Fe": 0.014}}}, "structure": {"cell": {"a": 12.549, "b": 3.838, "c": 6.694, "beta": 107.54}, "sites": [["Fe", "4i", 0.1985, 0, 0.3103], ["Nb", "4i", 0.1032, 0, 0.7279], ["O", "4i", 0.054, 0, 0.3657], ["O", "4i", 0.137, 0, 0.0091], ["O", "4i", 0.2568, 0, 0.6472], ["O", "4i", 0.3651, 0, 0.2988]], "relaxed_in": "r²SCAN+U (U = 2.5 eV on Fe)", "starting_structure": "a calculated one from the Materials Project"}, "ground_state": {"method": "r²SCAN+U", "program": "dft", "energy_above_hull_meV_per_atom": 0, "magnetic_order": "antiferromagnetic"}, "notes_on_the_results": {"notes": ["Spin–orbit coupling is added to the collinear state by second variation. In r²SCAN the spin moments within atomic spheres are Fe ±3.83, O1 ±0.09, O2 ±0.10, O3 ±0.07, O4 ±0.07 μB. This calculation leaves out the U, so its moments and gap differ from the ground state's. Without spin–orbit coupling, and on a rough k-mesh, the gap is about 1.9 eV.", "The easiest direction comes out as [−0.31 0.16 1]. Spins along [0.72 0.38 1] cost 0.067 meV per magnetic atom more, and along [−0.03 1 −0.09], the hardest, 0.269. The barrier between the first two is K = 0.139 MJ/m³, to within about 0.001 from the k-points and their smearing. In our tests on insulators semilocal functionals have missed by as much as this K, so which direction is easiest is in some doubt. The order has less symmetry than the crystal, and this is for the domain whose spins are reversed by the shortest step along [110] and kept by that along [1 −1 0].", "In meV per magnetic atom, the energy along [0.72 0.38 1] less that along [−0.31 0.16 1] is made of +0.066 from spin–orbit coupling in second variation and +0.000 from the dipolar fields between the atoms (without a sample's shape). Half the change in each element's spin–orbit energy is Fe +0.065, Nb +0.002, O −0.002. That splits what two elements cause together equally between them, and would add up to the first part if second order were exact.", "Orbital moments are means over a site's atoms, projected on orthogonalised (Löwdin) atomic orbitals, in second variation, and positive where parallel to the atom's spin.", "The dipolar part is summed over the spin density of the run without spin–orbit coupling. It leaves out each atom's field on itself, taking an atom to be all the points that lie nearest to it.", "In its projected form, r²SCAN sees the spin density only along the direction that is being tested, so a tilt of the spins away from that direction has no exchange field.", "The finest k-mesh has 288 points, with a smearing of 0.05 eV. The directions are compared by their free energies at that smearing. The PAW data and the cutoff, of 594 eV, are the defaults of the DFT code."]}, "run_times": {"this_property": ["r²SCAN single point (24 atoms, 36 k-points, spin-polarised): 26 s on 4 vCPUs (Intel Xeon).", "NumPy and SciPy, dipolar sum over the spin density: 12 s on 4 vCPUs (Intel Xeon).", "r²SCAN single point with force-theorem magnetic anisotropy, continued from the converged state (24 atoms, 36 k-points, 288-point k-mesh for the non-self-consistent bands, spin-polarised): 11 min on 4 vCPUs (Intel Xeon).", "Together these used 47 vCPU-minutes."]}}